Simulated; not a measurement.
{"formula": "Ti3Ir2Au", "space_group": "P4/mmm", "property": "plasma frequency and Fermi velocity", "method": {"name": "r²SCAN", "program": "The DFT code and BoltzTraP2 26.3.1", "known_error": "In our tests on 28 metals, its plasma frequencies missed the measured ones by 13% in the median and were mostly too high, most of all in the magnets Fe and FeSn, at 1.7 and 2.6 times the measured."}, "notes": ["BoltzTraP2 interpolated the bands from 220 irreducible k-points. The sums over the Fermi surface are at 300 K, without spin–orbit coupling. The plasma frequency is Drude's, unscreened. All electrons are taken to have one mean free path λ, which isn't calculated. Correlations that make electrons heavier are left out.", "These are the figures of the magnetic order that is given, and can change much with that order.", "The remaining notes are on the crystal's structure and ground state.", "r²SCAN can give a metal moments that are too large, or that the real one lacks, and can choose the wrong order."], "values": {"plasma_frequency_eV": 4.41, "rms_fermi_velocity_1e5_m_per_s": 3.98, "resistivity_times_mean_free_path_1e-16_ohm_m2": 11.2, "lowest_plasma_frequency_eV": 3.49, "highest_plasma_frequency_eV": 4.8, "resistivity_times_mean_free_path_along_best_axis_1e-16_ohm_m2": 9.51, "resistivity_times_mean_free_path_along_worst_axis_1e-16_ohm_m2": 17.7, "spin_polarisation_of_current_percent": -2}, "structure": {"cell": {"a": 2.935, "c": 10.865}, "sites": [["Ti", "1a", 0, 0, 0], ["Ti", "2g", 0, 0, 0.316], ["Ir", "2h", 0.5, 0.5, 0.1515], ["Au", "1d", 0.5, 0.5, 0.5]], "relaxed_in": "r²SCAN", "starting_structure": "a calculated one from the Alexandria database"}, "ground_state": {"method": "r²SCAN", "program": "dft", "energy_above_hull_meV_per_atom": 24, "magnetic_order": "ferromagnetic"}, "notes_on_the_results": {"notes": ["The plasma frequency is 4.80 eV in the ab plane and 3.49 along c, with a root mean square of 4.41.", "The resistivity times λ is 9.51 × 10⁻¹⁶ Ω m² in the ab plane and 17.7 along c, with a harmonic mean of 11.2.", "The mean plasma frequency is 3.09 eV for the majority spin and 3.14 eV for the minority spin, which add in squares. In these sums the two spins have 0.38 and 0.35 states per eV and atom, with root-mean-square velocities of 3.89 and 4.08 × 10⁵ m/s. With one relaxation time, the current's spin polarisation is 2%, in favour of the minority spin."]}, "run_times": {"this_property": ["r²SCAN single point with band energies, 3 runs (6 atoms, 1,152 k-points, spin-polarised): from 11 s (bands at 84 k-points) to 23 s (bands at 320 k-points) on 16 vCPUs (AMD EPYC), summing to 50 s.", "BoltzTraP2, band interpolation and Boltzmann transport, 2 runs (6 atoms, 17 bands): 9 s (84 irreducible k-points) and 11 s (220 irreducible k-points) on 4 vCPUs (AMD EPYC).", "Together these used 15 vCPU-minutes."]}}